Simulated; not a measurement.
{"material": "P6₃/mmc Ti₂AlN(10-10) on I4₁/amd Sn(101)", "family": "joints between two conductors", "design": {"substrate": "Sn", "film": "Ti2AlN", "fit": 1}, "method": "One abrupt interface between two stoichiometric slabs in vacuum, at 0 K, with the film strained to the substrate. Indices are on the axes of each space group's standard setting. Each crystal was relaxed beforehand in r²SCAN+rVV10 in VASP. The learned potential PET-MAD ranked its faces and endings, and with D3 chose the arrangement, and but for magnetic metals and some other magnets set the film's thinning and inner displacements and each slab's far face, which DFT holds as they are. r²SCAN+rVV10 in our DFT code (PAW, 480 eV, dipole correction) relaxed up to 6 Å on each side of the interface, and the same atoms of each slab alone, for up to three pairs of endings. The values are those of the pair with the highest work of separation less the cost of its two cuts, which is the potential's less what the bare slabs gain in DFT.", "check_against_measurements": {"summary": "The works were compared with published values for 30 pairs. The 6 pairs of solid elements, whose values rest on estimated surface energies, were 0.27 J/m² off (root mean square), but the 24 of a metal on a carbide, nitride or boride, mostly measured as liquid drops and then raised by 28% (the median by which the solid metals' calculated surface energies exceed their liquids' measured surface tensions), were 1.3 J/m² too high on average, and their differences hardly beat predicting none (1.15 against 1.26 J/m²). The work functions of 41 faces, nearly all of elements, were 0.31 eV off, and 0.11 eV too low on average. Works between other compounds, and the distance, are unchecked. About a fifth of the library was added after this comparison: most of its magnets, ordered alloys and semimetals, every crystal of over 24 atoms, and those with Pr, Nd or a noble gas.", "properties": {"work of separation": {"bar": "missed, with an error in a change of 1.18 J/m², against a bar of 0.45 and 1.44 for predicting no change", "least_change_taken_as_resolved": "1.45 J/m²"}, "contact potential": {"bar": "missed, with an error in a change of 0.41 eV, against a bar of 0.30 and 0.82 for predicting no change", "least_change_taken_as_resolved": "0.45 eV"}}}, "warnings": ["Nothing tests how far the two crystals would react in time, or whether this interface could be grown. Other faces, endings or oxygen contents can give very different values."], "caution": "Some of these results are doubtful; see the notes after them.", "substrate": {"formula": "Sn", "space_group": "I4_1/amd", "lattice_lengths_A": [5.836, 5.836, 3.185], "face": "(101)", "cells_in_the_ending": 1, "outer_planes_before_relaxing": "Sn, Sn at 0.7 Å, Sn at 2.8 Å", "bare_work_function_eV": 4.12}, "film": {"formula": "Ti2AlN", "space_group": "P6_3/mmc", "lattice_lengths_A": [2.975, 2.975, 13.605], "face": "(10-10)", "cells_in_the_ending": 1, "outer_planes_before_relaxing": "Al, Ti₂ at 0.9 Å, N₂ at 1.7 Å, Ti₂Al at 2.6 Å", "on_the_relaxed_bare_face": "each element's outermost atom lies at a depth of 0.0 Å for Al, 0.9 Å for Ti and 1.5 Å for N", "note": "The lattice lengths are the unstrained crystal's, and the bare levels the strained film's.", "bare_work_function_eV": 4.07}, "fit": "2 cells of Ti₂AlN(10-10) on 4 of Sn(101), with [1-210] along [010], in 77.6 Å² and 120 atoms; the film is strained by −1.9% and −2.3% in the plane and +1.1% along its normal", "values": {"work_of_separation_J_per_m2": 1.72, "shortest_distance_across_A": 2.71, "contact_potential_eV": -0.05}, "standard_errors": {}, "definitions": {"work_of_separation_J_per_m2": "The energy to part the interface into two relaxed slabs, with the film still strained.", "shortest_distance_across_A": "The shortest distance between an atom of the substrate and one of the film.", "contact_potential_eV": "The film's work function less the substrate's, on the bare faces that join."}, "search": ["the learned potential PET-MAD, with D3's dispersion, relaxed 32 placings, and has a work of separation of 2.01 J/m² for this one", "Sn ends, before relaxing and in one cell of its face, in Sn, Sn at 0.7 Å, Sn at 2.8 Å", "Ti₂AlN ends, before relaxing and in one cell of its face, in Al, Ti₂ at 0.9 Å, N₂ at 1.7 Å, Ti₂Al at 2.6 Å"], "other_endings": [], "bonding": "shortest distance across 2.71 Å (Al–Sn, the film's atom first); contacts within 1.17 times their covalent radii and 0.7 Å of both atoms' shortest: Al–Sn 6.4 per nm² at 2.71–2.98 Å, Ti–Sn 23.2 per nm² at 2.88–3.11 Å", "structure": {"cell_A": [[-3.85, 4.386, 0.0], [-9.994, -8.773, 0.0], [0.0, 0.0, 40.32]], "symbols": "Sn Sn Sn Sn Sn Sn Sn Sn Sn Sn Sn Sn Sn Sn Sn Sn Sn Sn Sn Sn Sn Sn Sn Sn Sn Sn Sn Sn Sn Sn Sn Sn Sn Sn Sn Sn Sn Sn Sn Sn Al Ti Ti N N Ti Ti Al Ti Ti Al N N Ti Ti Al Ti Ti Al N N Ti Ti Al Ti Ti Al N N Ti Ti Al Ti Ti Al N N Ti Ti Al Al Ti Ti N N Ti Ti Al Ti Ti Al N N Ti Ti Al Ti Ti Al N N Ti Ti Al Ti Ti Al N N Ti Ti Al Ti Ti Al N N Ti Ti Al", "substrate_atoms": 40, "positions_from_the_learned_potential_A": [[-4.89, -0.41, 6.95], [-7.7, -2.88, 7.55], [-6.0, -1.39, 9.61], [-8.78, -3.82, 10.28], [-7.13, -2.37, 12.41], [-4.92, -0.43, 13.11], [-8.2, -3.34, 15.13], [-5.93, -1.33, 15.8], [-9.96, -4.95, 18.14], [-7.69, -2.92, 18.06], [-4.31, 3.97, 6.95], [-7.13, 1.5, 7.55], [-5.43, 3.0, 9.61], [-8.21, 0.56, 10.28], [-2.7, -2.37, 12.41], [-0.49, -0.43, 13.11], [-7.68, 1.02, 15.38], [-1.62, -1.42, 15.99], [-8.74, 0.02, 18.04], [-5.59, 2.75, 20.59], [-9.89, -4.8, 6.95], [-2.7, 1.5, 7.55], [-11.0, -5.77, 9.61], [-3.78, 0.56, 10.28], [-2.13, 2.01, 12.41], [-9.91, -4.82, 13.11], [-3.33, 0.98, 15.31], [-11.11, -5.91, 15.63], [-5.38, -0.97, 18.72], [-3.65, 0.65, 20.6], [-9.31, -0.41, 6.95], [-12.13, -2.88, 7.55], [-10.43, -1.39, 9.61], [-13.2, -3.82, 10.28], [-11.55, -2.37, 12.41], [-9.34, -0.43, 13.11], [-12.71, -3.42, 15.18], [-10.47, -1.46, 15.97], [-1.39, 0.38, 18.41], [-12.2, -3.08, 18.11], [-5.6, 2.76, 33.37], [-6.32, 0.18, 32.61], [-2.95, 3.14, 32.61], [-13.02, -3.76, 31.94], [-8.18, 0.5, 31.95], [-8.02, -1.31, 31.0], [-11.24, -4.14, 31.01], [-4.63, 1.66, 30.97], [-5.33, -0.89, 30.14], [-2.02, 2.02, 30.15], [-8.67, -3.82, 30.06], [-12.11, -4.9, 29.28], [-7.16, -0.55, 29.28], [-8.97, -0.19, 28.39], [-12.23, -3.06, 28.39], [-5.6, 2.76, 28.44], [-6.27, 0.24, 27.55], [-3.0, 3.08, 27.55], [-9.64, -2.72, 27.54], [-13.1, -3.82, 26.68], [-8.1, 0.57, 26.68], [-8.0, -1.28, 25.79], [-11.27, -4.16, 25.8], [-4.64, 1.66, 25.88], [-5.32, -0.87, 24.96], [-2.04, 2.0, 24.97], [-8.67, -3.82, 24.97], [-12.16, -4.94, 24.06], [-7.11, -0.51, 24.05], [-8.94, -0.16, 23.2], [-12.26, -3.08, 23.23], [-5.6, 2.76, 23.42], [-6.26, 0.25, 22.27], [-3.03, 3.08, 22.3], [-9.68, -2.67, 22.54], [-11.2, -6.03, 21.47], [-6.17, -1.61, 21.49], [-7.89, -1.18, 20.53], [-11.36, -4.23, 20.65], [-8.68, -3.84, 20.44], [-3.67, 0.56, 33.37], [-4.4, -2.01, 32.61], [-1.02, 0.95, 32.61], [-11.09, -5.95, 31.94], [-6.25, -1.7, 31.95], [-6.1, -3.5, 31.0], [-9.32, -6.33, 31.01], [-2.71, -0.53, 30.97], [-7.26, 1.31, 30.14], [-3.94, 4.21, 30.15], [-10.6, -1.63, 30.06], [-10.19, -7.09, 29.28], [-5.23, -2.74, 29.28], [-7.04, -2.39, 28.39], [-10.3, -5.25, 28.39], [-3.67, 0.56, 28.44], [-4.35, -1.95, 27.55], [-1.08, 0.89, 27.55], [-7.71, -4.91, 27.54], [-11.17, -6.01, 26.68], [-6.17, -1.63, 26.68], [-6.07, -3.48, 25.79], [-9.35, -6.35, 25.8], [-2.72, -0.53, 25.88], [-7.24, 1.33, 24.95], [-3.97, 4.19, 24.97], [-10.59, -1.63, 24.99], [-10.24, -7.13, 24.06], [-5.19, -2.69, 24.04], [-7.04, -2.39, 23.18], [-10.31, -5.26, 23.2], [-3.69, 0.57, 23.42], [-4.32, -1.93, 22.25], [-1.11, 0.88, 22.29], [-7.67, -4.97, 22.54], [-13.12, -3.85, 21.5], [-8.09, 0.58, 21.47], [-5.96, -3.37, 20.53], [-9.46, -6.47, 20.59], [-10.59, -1.61, 20.11]], "relaxed_positions_A": [[-4.89, -0.41, 6.95], [-7.7, -2.88, 7.55], [-6.0, -1.39, 9.61], [-8.78, -3.82, 10.28], [-7.13, -2.37, 12.41], [-4.92, -0.43, 13.11], [-8.2, -3.33, 15.08], [-5.94, -1.34, 15.85], [-9.98, -4.95, 18.14], [-7.69, -2.91, 18.02], [-4.31, 3.97, 6.95], [-7.13, 1.5, 7.55], [-5.43, 3.0, 9.61], [-8.21, 0.56, 10.28], [-2.7, -2.37, 12.41], [-0.49, -0.43, 13.11], [-7.69, 1.02, 15.33], [-1.64, -1.44, 15.97], [-8.76, 0.02, 18.04], [-5.57, 2.73, 20.64], [-9.89, -4.8, 6.95], [-2.7, 1.5, 7.55], [-11.0, -5.77, 9.61], [-3.78, 0.56, 10.28], [-2.13, 2.01, 12.41], [-9.91, -4.82, 13.11], [-3.33, 0.96, 15.29], [-11.13, -5.91, 15.64], [-5.45, -0.93, 18.77], [-3.63, 0.62, 20.62], [-9.31, -0.41, 6.95], [-12.13, -2.88, 7.55], [-10.43, -1.39, 9.61], [-13.2, -3.82, 10.28], [-11.55, -2.37, 12.41], [-9.34, -0.43, 13.11], [-12.7, -3.42, 15.18], [-10.45, -1.43, 15.93], [-1.39, 0.33, 18.43], [-12.24, -3.07, 18.12], [-5.59, 2.77, 33.38], [-6.31, 0.2, 32.62], [-2.94, 3.16, 32.61], [-13.01, -3.74, 31.95], [-8.17, 0.51, 31.95], [-8.01, -1.29, 31.01], [-11.23, -4.12, 31.01], [-4.62, 1.68, 30.98], [-5.32, -0.87, 30.15], [-2.01, 2.03, 30.15], [-8.66, -3.8, 30.07], [-12.1, -4.89, 29.28], [-7.15, -0.53, 29.28], [-8.96, -0.18, 28.39], [-12.22, -3.04, 28.39], [-5.59, 2.77, 28.45], [-6.26, 0.26, 27.56], [-2.99, 3.1, 27.56], [-9.63, -2.7, 27.54], [-13.09, -3.8, 26.69], [-8.09, 0.58, 26.69], [-7.99, -1.27, 25.8], [-11.26, -4.14, 25.81], [-4.63, 1.68, 25.89], [-5.31, -0.86, 24.97], [-2.03, 2.02, 24.98], [-8.66, -3.8, 24.95], [-12.14, -4.92, 24.07], [-7.1, -0.5, 24.05], [-8.93, -0.16, 23.2], [-12.24, -3.06, 23.21], [-5.59, 2.78, 23.44], [-6.24, 0.27, 22.29], [-3.02, 3.09, 22.33], [-9.66, -2.67, 22.5], [-11.21, -6.04, 21.48], [-6.14, -1.58, 21.5], [-7.88, -1.16, 20.55], [-11.35, -4.22, 20.65], [-8.68, -3.82, 20.37], [-3.66, 0.58, 33.38], [-4.39, -2.0, 32.62], [-1.01, 0.96, 32.61], [-11.08, -5.93, 31.95], [-6.24, -1.68, 31.95], [-6.09, -3.48, 31.01], [-9.31, -6.32, 31.01], [-2.7, -0.52, 30.98], [-7.25, 1.32, 30.15], [-3.93, 4.23, 30.15], [-10.58, -1.61, 30.07], [-10.18, -7.08, 29.28], [-5.22, -2.72, 29.28], [-7.03, -2.37, 28.39], [-10.29, -5.24, 28.39], [-3.66, 0.58, 28.45], [-4.34, -1.94, 27.56], [-1.07, 0.9, 27.56], [-7.7, -4.9, 27.54], [-11.16, -6.0, 26.69], [-6.16, -1.61, 26.69], [-6.07, -3.47, 25.8], [-9.33, -6.33, 25.81], [-2.71, -0.52, 25.89], [-7.23, 1.34, 24.97], [-3.95, 4.21, 24.99], [-10.59, -1.61, 24.96], [-10.22, -7.11, 24.07], [-5.18, -2.68, 24.05], [-7.03, -2.37, 23.19], [-10.3, -5.24, 23.19], [-3.67, 0.58, 23.44], [-4.3, -1.91, 22.28], [-1.1, 0.89, 22.32], [-7.67, -4.94, 22.5], [-13.12, -3.85, 21.5], [-8.07, 0.61, 21.47], [-5.96, -3.36, 20.55], [-9.45, -6.44, 20.6], [-10.58, -1.59, 20.1]], "largest_force_eV_per_A": 0.014}, "notes_on_the_results": {"warnings": ["The joined cell has rearranged, moving an atom of Sn in Sn by 2.7 Å, and another search could end elsewhere."]}, "run_times": ["structure search with the learned potential PET-MAD and D3 (120 atoms): 275 s on 16 vCPUs (AMD EPYC).", "r²SCAN+rVV10 relaxation of a slab in our DFT code, 3 runs (40 to 120 atoms): 92 to 479 s each on 16 vCPUs (Intel Xeon).", "r²SCAN+rVV10 single point of a slab in our DFT code (120 atoms): 179 s on 60 vCPUs (Intel Xeon).", "r²SCAN+rVV10 single point of a slab in our DFT code, 2 runs (40 to 80 atoms): 73 to 154 s each on 16 vCPUs (Intel Xeon)."]}